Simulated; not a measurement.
{"formula": "La4SiBiN", "space_group": "Cmcm", "property": "orbital make-up of the electronic states", "method": {"name": "r²SCAN+rVV10, with Löwdin's projections of the states", "program": "our DFT code", "known_error": "In our tests on 61 crystals, our DFT code and VASP agreed within 0.05 eV on a centre and 1 point on a share nine times in ten, but another choice of orbitals often changes a share by 10 to 60% of itself, and typically moves a centre by 0.1 eV, or by 0.3 for an early metal's d and 0.7 for a metal's p."}, "notes": ["Our DFT code projects the states on free atoms' orbitals, made orthogonal by Löwdin's method, and our own script averages over energy, so counts and shares are approximate.", "A shell's centre is the mean energy of the middle 80% of its filled states, over all its element's atoms, and its marks are the means around their 10% and 90% points. Its count includes its share of the bonds, so a formally empty shell has one too.", "What a shell has below the lowest energy that is counted, as in the 2s bands of N, O and F, is left out, so its count can be short.", "Energies are from the Fermi level, and states are counted down to −12 eV, or −17 for Bi 6s. A shell may have gaps between its marks, so its centre is a mean and needn't be a level. Weight in a distant band can pull a mark far out, and the centre too.", "Densities of states are of both spins, and are converged to about 5%, except beside narrow peaks and in dips. Those at the Fermi level are averaged over about 0.1 eV, so beside a steep edge they take in its tail.", "The rest of the states lies in shells that aren't named, such as most elements' outer s, or in no orbital, as between the atoms. Most metals' empty p shells aren't projected on, so their neighbours' counts and shares take in part of that weight.", "The d shell of La is wide enough to take in part of the neighbours' states, so its weight in the filled states and at the Fermi level can be too high.", "The f shell of La is empty in the free atom, so its count is mixed in from other states, and its weight in the filled states and at the Fermi level depends much on the projection.", "These states are calculated without spin–orbit coupling, which would split Bi 6p.", "The remaining notes are on the crystal's structure and ground state.", "r²SCAN+rVV10 can give a metal moments that are too large, or that the real one lacks, and can choose the wrong order."], "values": {"filled_shells": {"La 5d": {"electrons_per_atom": 1.9, "centre_eV": -2.18, "lower_mark_eV": -5.3, "upper_mark_eV": -0.2}, "La 4f": {"electrons_per_atom": 0.2, "centre_eV": -2.03, "lower_mark_eV": -3.9, "upper_mark_eV": -0.3}, "Si 3p": {"electrons_per_atom": 3.1, "centre_eV": -1.59, "lower_mark_eV": -2.4, "upper_mark_eV": -0.9}, "Bi 6s": {"electrons_per_atom": 1.6, "centre_eV": -11.04, "lower_mark_eV": -11.2, "upper_mark_eV": -10.9}, "Bi 6p": {"electrons_per_atom": 3.7, "centre_eV": -2.59, "lower_mark_eV": -3.5, "upper_mark_eV": -1.8}, "N 2p": {"electrons_per_atom": 3.8, "centre_eV": -3.32, "lower_mark_eV": -4.3, "upper_mark_eV": -2.1}}, "states_at_the_fermi_level_per_eV_per_atom": 0.53, "mean_states_per_eV_per_atom_in_ranges_from_the_fermi_level": {"−1.5 to 0 eV": 0.44, "−0.3 to 0 eV": 0.62, "0 to 0.3 eV": 0.68, "0 to 1.5 eV": 1.22}, "shares_at_the_fermi_level_percent": {"La 5d": 78, "La 4f": 8, "Si 3p": 5, "N 2p": 2, "Bi 6p": 2, "the rest": 5}, "states_at_the_fermi_level_per_eV_per_atom_of_its_element": {"La 5d": 0.71, "La 4f": 0.075, "Si 3p": 0.19, "Bi 6s": 0.004, "Bi 6p": 0.062, "N 2p": 0.081}}, "structure": {"cell": {"a": 6.81, "b": 17.468, "c": 6.803}, "sites": [["La", "4c", 0, 0.0646, 0.25], ["La", "4c", 0, 0.4158, 0.25], ["La", "8d", 0.25, 0.25, 0], ["Si", "4c", 0, 0.8852, 0.25], ["Bi", "4c", 0, 0.6081, 0.25], ["N", "4c", 0, 0.2794, 0.25]], "relaxed_in": "r²SCAN+rVV10", "starting_structure": "a calculated one from the Alexandria database"}, "ground_state": {"method": "r²SCAN+rVV10", "program": "our DFT code", "energy_above_hull_meV_per_atom": 88, "magnetic_order": "ferromagnetic"}, "notes_on_the_results": {"notes": ["Within 1.5 eV of the Fermi level the density of states, per eV and atom and averaged over about 0.1 eV, is highest (4.02) at the upper end of that range. Within 1.5 eV of the Fermi level it is lowest (0.090) at −0.70 eV."]}, "run_times": {"this_property": ["Our DFT code, r²SCAN+rVV10 single point with density of states (14 atoms, 180 k-points, 1,210-point k-mesh for the density of states, spin-polarised): 2.3 min on 16 vCPUs (AMD EPYC)."]}}